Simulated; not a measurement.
{"formula": "Ce3CoAlS7", "space_group": "P6_3", "property": "magnetic ground state among collinear orders", "method": {"name": "r²SCAN", "program": "dft", "known_error": "On compounds of Ce, Yb and the actinides in our tests, it told rightly whether a magnet has a net moment or is an antiferromagnet in 29 of 41, and gave moments to 30 of 43 that have no magnetic order."}, "notes": ["The moments are spins alone, and a site's is that within a sphere whose radius is about 0.4 of its atom's shortest bond.", "A label such as S2 counts that element's sites, in the structure's order.", "The polarisation is averaged over about 0.1 eV.", "Moments that are too large can reverse the polarisation's sign, as they do in iron.", "r²SCAN leaves the 4f electron of trivalent Ce at the Fermi level, which can make an insulator a metal. A partly filled 4f shell has several states in r²SCAN, and a calculation can end in one that is up to 0.1 eV per atom above the lowest.", "In our tests r²SCAN made most magnetic metals' net moments too large, a few by over half. A weak moment can be several times too large, and even a large one may not be real.", "Without a U, r²SCAN can turn an insulating sulfide or selenide with moments into a metal, as r²SCAN did GaV₄S₈ in our tests, though most such metals had no gap in HSE06 either.", "The moment on Ce is the spin alone, without the orbital moment, which opposes the spin and is usually larger."], "caution": "Some of these results are doubtful; see the notes after them.", "structure": {"cell": {"a": 9.958, "c": 6.104}, "sites": [["Ce", "6c", 0.1437, 0.3712, 0], ["Co", "2a", 0, 0, 0.3126], ["Al", "2b", "1/3", "2/3", 0.4259], ["S", "2b", "1/3", "2/3", 0.7898], ["S", "6c", 0.0928, 0.2307, 0.5744], ["S", "6c", 0.0967, 0.5756, 0.2786]], "relaxed_in": "r²SCAN", "starting_structure": "a calculated one from the Open Quantum Materials Database"}, "values": {"magnetic_order": "ferromagnetic", "kind_of_order_is_decided_in_this_method": false, "net_moment_μB_per_formula_unit": 5.14, "magnetisation_T": 0.23, "site_moments_μB": {"Ce": 0.89, "Co": 2.21, "S2": 0.04}, "spin_polarisation_at_fermi_level_percent": 87, "list_of_orders": [{"order": "parallel spins", "energy_meV_per_magnetic_atom": 0}, {"order": "spins opposed in none of the Co–Co pairs at 3.05 Å, 1/3 of the Ce–Ce pairs at 4.44 Å and 1/3 at 4.47 Å", "energy_meV_per_magnetic_atom": 1.4}, {"order": "spins opposed in none of the Co–Co pairs at 3.05 Å, none of the Ce–Ce pairs at 4.44 Å and 2/3 at 4.47 Å", "energy_meV_per_magnetic_atom": 1.5}, {"order": "Ce opposed to Co", "energy_meV_per_magnetic_atom": 3.6}, {"order": "spins opposed in all of the Co–Co pairs at 3.05 Å, none of the Ce–Ce pairs at 4.44 Å and none at 4.47 Å", "energy_meV_per_magnetic_atom": 22}]}, "ground_state": {"method": "r²SCAN", "program": "dft", "energy_above_hull_meV_per_atom": 0}, "notes_on_the_results": {"notes": ["By their coarse meshes of k-points, the list's energies can be several meV off.", "The magnetic order is undecided, since the lowest states are too close to rank with confidence. One of them has opposed spins and no net moment, and the values are for another.", "This is the lowest state found from 35 collinear starts. The list's distances and energies, per Ce or Co atom, are from rougher runs with fewer k-points, on the structure relaxed from parallel spins. With the two compared states relaxed and with the full k-points, the best other state (spins opposed in half of the Co–Co pairs at 3.05 Å, half of Ce–Ce at 4.44 Å and none at 4.47 Å) lies 1.2 meV per Ce or Co atom higher. The list leaves out further states, from +2.4 up.", "The best other state has relaxed into a structure that differs from the ground state's by shifts of up to 0.14 Å. A start with parallel spins that is relaxed from there falls into another state of its spins, and reaches no clearly lower form.", "The majority spin has a gap of 0.73 eV, with the Fermi level within 0.05 eV of its lower edge."]}}